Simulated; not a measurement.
{"material": "amorphous Tm₀.₉Ta₀.₁O₁.₆ on GaN", "family": "amorphous insulators on GaN and silicon carbide", "design": {"channel": "GaN", "host": "Tm", "guest": "Ta", "share": 0.1, "nitrogen": 0}, "what": "one periodic stack of amorphous Tm₀.₉Ta₀.₁O₁.₆ and GaN(0001), with two interfaces", "formula": "Ga120Ta4Tm36H18N120O73", "method": "Quenched from the melt with the learned potential PET-MAD, and partly relaxed in r²SCAN (our DFT code) with the channel's inner planes held. The barriers use this stack's line-up, HSE06 edges for the channel, and dielectric-dependent PBE0 edges for the vibrating glass. The channel is two mirrored halves, whose backs are capped with hydrogen and face each other across a gap.", "check_against_measurements": {"summary": "Barriers for holes were compared with 18 photoemission values from three groups, mostly of simple oxides on GaN. A change of insulator within one group's values was 0.63 eV off, against 1.03 eV for predicting no change, but among the metal oxides alone it was hardly better than predicting no change. Barriers for electrons failed the same check (1.6 eV off, no better than no change), and oxynitrides, the interface's own dipole and the other properties are unchecked.", "properties": {"barrier for holes": {"bar": "missed, with an error in a change of 0.63 eV, where 0.5 was allowed and predicting no change gives 1.03", "least_change_taken_as_resolved": "0.65 eV"}}, "failed": {"barrier for electrons": "an error in a change of 1.63 eV, against a bar of 0.50 and 1.60 for predicting no change"}}, "known_limit": "Against 12 measured cases on GaN and SiC, ten of this method's conduction edges were within about 0.8 eV, as often high as low. MgO's was about 3 eV too low, and that of an oxide of Al and Ti 1.5 eV too high. So a change in the barrier for electrons between insulators was no better than predicting none. Where our DFT code holds a lanthanide's 4f shell in the core, it uses pslibrary's PAW files with an added f projector. That projector was set by agreement with VASP, so a repeat in VASP isn't wholly independent.", "caveats": ["The learned potential treated Tm as Lu. DFT has Tm with its 4f shell in the core, so the edges leave out any 4f levels.", "By our own rule, a cell is partly crystallised if its cations' strongest Bragg peak is over half a perfect crystal's. Glassy ones have 0.15 to 0.4 of it, and some lie between.", "The hybrid's gaps of these glasses can miss those of real films by about 2 eV either way. Silica's is 9.9 eV against a measured 8.9 (Afanas'ev and Stesmans, 2000), and MgO's barriers on GaN are 2.3 eV for holes and 0.1 for electrons, against a measured 1.2 and 2.8 (Supardan and colleagues, 2019)."], "quench_ps": 13.8, "partly_crystallised": false, "strongest_bragg_peak_of_the_cations": 0.359, "barriers_ev": {"electrons": 1.63, "holes": 1.02}, "r2scan_gap_at_one_k_point_ev": 2.401, "largest_force_left_ev_angstrom": 0.119, "structure_from_learned_potential": {"lattice_angstrom": [[9.567, 5.524, 0.0], [-9.567, 5.524, 0.0], [0.0, 0.0, 44.879]], "sites_fractional": [["Ga", 0.0058, 0.5015, 0.6266], ["Ga", 0.1738, 0.8417, 0.6249], ["Ga", 0.0035, 0.0047, 0.6171], ["Ga", 0.1714, 0.3412, 0.6261], ["Ga", 0.3428, 0.677, 0.626], ["Ga", 0.3423, 0.1738, 0.6257], ["Ga", 0.5058, 0.5051, 0.6247], ["Ga", 0.6723, 0.8392, 0.6218], ["Ga", 0.5046, 0.0095, 0.6232], ["Ga", 0.674, 0.3409, 0.6262], ["Ga", 0.8415, 0.6701, 0.6248], ["Ga", 0.8357, 0.1699, 0.6261], ["N", 0.1715, 0.6723, 0.6124], ["N", 0.3367, 0.0073, 0.6098], ["N", 0.1735, 0.1726, 0.6121], ["N", 0.3392, 0.5063, 0.6112], ["N", 0.5061, 0.8424, 0.6097], ["N", 0.5057, 0.3387, 0.611], ["N", 0.6734, 0.6699, 0.6106], ["N", 0.8388, 0.0066, 0.609], ["N", 0.6724, 0.1752, 0.6108], ["N", 0.8408, 0.5044, 0.611], ["N", 0.0054, 0.8379, 0.6103], ["N", 0.004, 0.3359, 0.6108], ["Ga", 0.1671, 0.6666, 0.5681], ["Ga", 0.3338, 0.001, 0.5668], ["Ga", 0.1699, 0.1699, 0.5669], ["Ga", 0.3342, 0.5012, 0.5677], ["Ga", 0.4997, 0.834, 0.5667], ["Ga", 0.5014, 0.3341, 0.5675], ["Ga", 0.6673, 0.6662, 0.567], ["Ga", 0.8326, 0.0014, 0.5657], ["Ga", 0.6678, 0.1683, 0.5674], ["Ga", 0.8343, 0.4997, 0.5676], ["Ga", 0.0004, 0.832, 0.5663], ["Ga", 0.0002, 0.3337, 0.5677], ["N", 0.0, 0.5, 0.5531], ["N", 0.1667, 0.8333, 0.5531], ["N", 0.0, 0.0, 0.5531], ["N", 0.1667, 0.3333, 0.5531], ["N", 0.3333, 0.6667, 0.5531], ["N", 0.3333, 0.1667, 0.5531], ["N", 0.5, 0.5, 0.5531], ["N", 0.6667, 0.8333, 0.5531], ["N", 0.5, 0.0, 0.5531], ["N", 0.6667, 0.3333, 0.5531], ["N", 0.8333, 0.6667, 0.5531], ["N", 0.8333, 0.1667, 0.5531], ["Ga", 0.0, 0.5, 0.5094], ["Ga", 0.1667, 0.8333, 0.5094], ["Ga", 0.0, 0.0, 0.5094], ["Ga", 0.1667, 0.3333, 0.5094], ["Ga", 0.3333, 0.6667, 0.5094], ["Ga", 0.3333, 0.1667, 0.5094], ["Ga", 0.5, 0.5, 0.5094], ["Ga", 0.6667, 0.8333, 0.5094], ["Ga", 0.5, 0.0, 0.5094], ["Ga", 0.6667, 0.3333, 0.5094], ["Ga", 0.8333, 0.6667, 0.5094], ["Ga", 0.8333, 0.1667, 0.5094], ["N", 0.1667, 0.6667, 0.4952], ["N", 0.3333, 1.0, 0.4952], ["N", 0.1667, 0.1667, 0.4952], ["N", 0.3333, 0.5, 0.4952], ["N", 0.5, 0.8333, 0.4952], ["N", 0.5, 0.3333, 0.4952], ["N", 0.6667, 0.6667, 0.4952], ["N", 0.8333, 1.0, 0.4952], ["N", 0.6667, 0.1667, 0.4952], ["N", 0.8333, 0.5, 0.4952], ["N", 0.0, 0.8333, 0.4952], ["N", 1.0, 0.3333, 0.4952], ["Ga", 0.1667, 0.6667, 0.4516], ["Ga", 0.3333, 1.0, 0.4516], ["Ga", 0.1667, 0.1667, 0.4516], ["Ga", 0.3333, 0.5, 0.4516], ["Ga", 0.5, 0.8333, 0.4516], ["Ga", 0.5, 0.3333, 0.4516], ["Ga", 0.6667, 0.6667, 0.4516], ["Ga", 0.8333, 1.0, 0.4516], ["Ga", 0.6667, 0.1667, 0.4516], ["Ga", 0.8333, 0.5, 0.4516], ["Ga", 0.0, 0.8333, 0.4516], ["Ga", 1.0, 0.3333, 0.4516], ["N", 0.0, 0.5, 0.4373], ["N", 0.1667, 0.8333, 0.4373], ["N", 0.0, 0.0, 0.4373], ["N", 0.1667, 0.3333, 0.4373], ["N", 0.3333, 0.6667, 0.4373], ["N", 0.3333, 0.1667, 0.4373], ["N", 0.5, 0.5, 0.4373], ["N", 0.6667, 0.8333, 0.4373], ["N", 0.5, 0.0, 0.4373], ["N", 0.6667, 0.3333, 0.4373], ["N", 0.8333, 0.6667, 0.4373], ["N", 0.8333, 0.1667, 0.4373], ["Ga", 0.0, 0.5, 0.3937], ["Ga", 0.1667, 0.8333, 0.3937], ["Ga", 0.0, 0.0, 0.3937], ["Ga", 0.1667, 0.3333, 0.3937], ["Ga", 0.3333, 0.6667, 0.3937], ["Ga", 0.3333, 0.1667, 0.3937], ["Ga", 0.5, 0.5, 0.3937], ["Ga", 0.6667, 0.8333, 0.3937], ["Ga", 0.5, 0.0, 0.3937], ["Ga", 0.6667, 0.3333, 0.3937], ["Ga", 0.8333, 0.6667, 0.3937], ["Ga", 0.8333, 0.1667, 0.3937], ["N", 0.1667, 0.6667, 0.3794], ["N", 0.3333, 1.0, 0.3794], ["N", 0.1667, 0.1667, 0.3794], ["N", 0.3333, 0.5, 0.3794], ["N", 0.5, 0.8333, 0.3794], ["N", 0.5, 0.3333, 0.3794], ["N", 0.6667, 0.6667, 0.3794], ["N", 0.8333, 1.0, 0.3794], ["N", 0.6667, 0.1667, 0.3794], ["N", 0.8333, 0.5, 0.3794], ["N", 0.0, 0.8333, 0.3794], ["N", 1.0, 0.3333, 0.3794], ["H", 0.3333, 1.0, 0.3567], ["H", 0.1667, 0.1667, 0.3567], ["H", 0.3333, 0.5, 0.3567], ["H", 0.5, 0.8333, 0.3567], ["H", 0.6667, 0.6667, 0.3567], ["H", 0.6667, 0.1667, 0.3567], ["H", 0.8333, 0.5, 0.3567], ["H", 0.0, 0.8333, 0.3567], ["H", 1.0, 0.3333, 0.3567], ["Ga", 0.9962, 0.4974, 0.004], ["Ga", 0.1549, 0.8242, 0.9983], ["Ga", 0.9924, 0.9933, 0.0005], ["Ga", 0.1614, 0.3309, 0.0035], ["Ga", 0.3258, 0.6619, 0.0012], ["Ga", 0.3281, 0.1611, 0.0007], ["Ga", 0.4918, 0.4931, 0.0009], ["Ga", 0.6578, 0.8256, 0.9993], ["Ga", 0.491, 0.9923, 0.9992], ["Ga", 0.6586, 0.3264, 0.9987], ["Ga", 0.8257, 0.6588, 0.9989], ["Ga", 0.824, 0.1592, 0.0027], ["N", 0.1619, 0.6644, 0.0156], ["N", 0.3242, 0.9912, 0.0136], ["N", 0.1602, 0.1612, 0.0145], ["N", 0.328, 0.4968, 0.0155], ["N", 0.4952, 0.8295, 0.0143], ["N", 0.4942, 0.3279, 0.0147], ["N", 0.6612, 0.6617, 0.0139], ["N", 0.8252, 0.9928, 0.0142], ["N", 0.6575, 0.1601, 0.014], ["N", 0.8251, 0.4935, 0.0141], ["N", 0.9912, 0.8262, 0.0139], ["N", 0.9912, 0.3262, 0.0159], ["Ga", 0.167, 0.6676, 0.0585], ["Ga", 0.3321, 0.9983, 0.0574], ["Ga", 0.1662, 0.1655, 0.0581], ["Ga", 0.3335, 0.5003, 0.0586], ["Ga", 0.5001, 0.8334, 0.0577], ["Ga", 0.4996, 0.3328, 0.0579], ["Ga", 0.6666, 0.6665, 0.0575], ["Ga", 0.8323, 0.9985, 0.058], ["Ga", 0.6648, 0.1661, 0.0578], ["Ga", 0.8313, 0.4993, 0.0578], ["Ga", 0.9993, 0.832, 0.0575], ["Ga", 0.999, 0.3324, 0.0591], ["N", 0.0, 0.5, 0.0721], ["N", 0.1667, 0.8333, 0.0721], ["N", 0.0, 0.0, 0.0721], ["N", 0.1667, 0.3333, 0.0721], ["N", 0.3333, 0.6667, 0.0721], ["N", 0.3333, 0.1667, 0.0721], ["N", 0.5, 0.5, 0.0721], ["N", 0.6667, 0.8333, 0.0721], ["N", 0.5, 0.0, 0.0721], ["N", 0.6667, 0.3333, 0.0721], ["N", 0.8333, 0.6667, 0.0721], ["N", 0.8333, 0.1667, 0.0721], ["Ga", 0.0, 0.5, 0.1157], ["Ga", 0.1667, 0.8333, 0.1157], ["Ga", 0.0, 0.0, 0.1157], ["Ga", 0.1667, 0.3333, 0.1157], ["Ga", 0.3333, 0.6667, 0.1157], ["Ga", 0.3333, 0.1667, 0.1157], ["Ga", 0.5, 0.5, 0.1157], ["Ga", 0.6667, 0.8333, 0.1157], ["Ga", 0.5, 0.0, 0.1157], ["Ga", 0.6667, 0.3333, 0.1157], ["Ga", 0.8333, 0.6667, 0.1157], ["Ga", 0.8333, 0.1667, 0.1157], ["N", 0.1667, 0.6667, 0.13], ["N", 0.3333, 1.0, 0.13], ["N", 0.1667, 0.1667, 0.13], ["N", 0.3333, 0.5, 0.13], ["N", 0.5, 0.8333, 0.13], ["N", 0.5, 0.3333, 0.13], ["N", 0.6667, 0.6667, 0.13], ["N", 0.8333, 1.0, 0.13], ["N", 0.6667, 0.1667, 0.13], ["N", 0.8333, 0.5, 0.13], ["N", 0.0, 0.8333, 0.13], ["N", 1.0, 0.3333, 0.13], ["Ga", 0.1667, 0.6667, 0.1736], ["Ga", 0.3333, 1.0, 0.1736], ["Ga", 0.1667, 0.1667, 0.1736], ["Ga", 0.3333, 0.5, 0.1736], ["Ga", 0.5, 0.8333, 0.1736], ["Ga", 0.5, 0.3333, 0.1736], ["Ga", 0.6667, 0.6667, 0.1736], ["Ga", 0.8333, 1.0, 0.1736], ["Ga", 0.6667, 0.1667, 0.1736], ["Ga", 0.8333, 0.5, 0.1736], ["Ga", 0.0, 0.8333, 0.1736], ["Ga", 1.0, 0.3333, 0.1736], ["N", 0.0, 0.5, 0.1879], ["N", 0.1667, 0.8333, 0.1879], ["N", 0.0, 0.0, 0.1879], ["N", 0.1667, 0.3333, 0.1879], ["N", 0.3333, 0.6667, 0.1879], ["N", 0.3333, 0.1667, 0.1879], ["N", 0.5, 0.5, 0.1879], ["N", 0.6667, 0.8333, 0.1879], ["N", 0.5, 0.0, 0.1879], ["N", 0.6667, 0.3333, 0.1879], ["N", 0.8333, 0.6667, 0.1879], ["N", 0.8333, 0.1667, 0.1879], ["Ga", 0.0, 0.5, 0.2315], ["Ga", 0.1667, 0.8333, 0.2315], ["Ga", 0.0, 0.0, 0.2315], ["Ga", 0.1667, 0.3333, 0.2315], ["Ga", 0.3333, 0.6667, 0.2315], ["Ga", 0.3333, 0.1667, 0.2315], ["Ga", 0.5, 0.5, 0.2315], ["Ga", 0.6667, 0.8333, 0.2315], ["Ga", 0.5, 0.0, 0.2315], ["Ga", 0.6667, 0.3333, 0.2315], ["Ga", 0.8333, 0.6667, 0.2315], ["Ga", 0.8333, 0.1667, 0.2315], ["N", 0.1667, 0.6667, 0.2457], ["N", 0.3333, 1.0, 0.2457], ["N", 0.1667, 0.1667, 0.2457], ["N", 0.3333, 0.5, 0.2457], ["N", 0.5, 0.8333, 0.2457], ["N", 0.5, 0.3333, 0.2457], ["N", 0.6667, 0.6667, 0.2457], ["N", 0.8333, 1.0, 0.2457], ["N", 0.6667, 0.1667, 0.2457], ["N", 0.8333, 0.5, 0.2457], ["N", 0.0, 0.8333, 0.2457], ["N", 1.0, 0.3333, 0.2457], ["H", 0.3333, 1.0, 0.2685], ["H", 0.1667, 0.1667, 0.2685], ["H", 0.3333, 0.5, 0.2685], ["H", 0.5, 0.8333, 0.2685], ["H", 0.6667, 0.6667, 0.2685], ["H", 0.6667, 0.1667, 0.2685], ["H", 0.8333, 0.5, 0.2685], ["H", 0.0, 0.8333, 0.2685], ["H", 1.0, 0.3333, 0.2685], ["O", 0.1458, 0.6643, 0.9001], ["O", 0.6169, 0.123, 0.8995], ["Tm", 0.8133, 0.5251, 0.801], ["Ta", 0.8396, 0.0261, 0.748], ["O", 0.4227, 0.4923, 0.8387], ["O", 0.2743, 0.9024, 0.8421], ["Tm", 0.0219, 0.8555, 0.7489], ["Tm", 0.673, 0.2155, 0.7487], ["Tm", 0.1125, 0.4693, 0.8782], ["Tm", 0.3765, 0.0656, 0.8087], ["Tm", 0.454, 0.6293, 0.933], ["O", 0.0524, 0.2623, 0.9097], ["Tm", 0.7073, 0.3081, 0.8703], ["O", 0.54, 0.7008, 0.7153], ["O", 0.6763, 0.4496, 0.8389], ["O", 0.1615, 0.112, 0.8933], ["O", 0.8212, 0.1649, 0.9594], ["O", 0.382, 0.8842, 0.7106], ["O", 0.483, 0.9847, 0.9574], ["O", 0.0018, 0.4849, 0.9629], ["O", 0.9513, 0.6961, 0.8337], ["Tm", 0.6576, 0.9924, 0.9294], ["O", 0.8473, 0.0688, 0.8297], ["O", 0.4968, 0.826, 0.8368], ["Ta", 0.3347, 0.0093, 0.69], ["Tm", 0.066, 0.5163, 0.7501], ["Tm", 0.1411, 0.7134, 0.8169], ["O", 0.9854, 0.9912, 0.9592], ["O", 0.9985, 0.0223, 0.7764], ["O", 0.4709, 0.5279, 0.7784], ["O", 0.7054, 0.8733, 0.7784], ["O", 0.9753, 0.4862, 0.793], ["O", 0.6362, 0.3134, 0.958], ["Tm", 0.6405, 0.6759, 0.7542], ["Tm", 0.2927, 0.8031, 0.9326], ["Tm", 0.4927, 0.3841, 0.8069], ["O", 0.3805, 0.699, 0.6657], ["O", 0.8339, 0.8581, 0.7273], ["O", 0.8126, 0.6426, 0.9571], ["Tm", 0.5594, 0.8928, 0.6886], ["Tm", 0.4592, 0.9526, 0.8694], ["Ta", 0.5285, 0.3532, 0.6947], ["O", 0.1911, 0.8917, 0.6649], ["O", 0.1515, 0.3451, 0.7876], ["O", 0.3287, 0.5098, 0.8948], ["O", 0.1823, 0.4461, 0.7254], ["O", 0.5144, 0.1949, 0.7153], ["O", 0.6924, 0.8501, 0.6619], ["Tm", 0.7922, 0.6421, 0.8678], ["Tm", 0.9631, 0.0985, 0.8722], ["O", 0.4901, 0.0166, 0.6639], ["O", 0.8311, 0.7037, 0.7778], ["Tm", 0.3265, 0.3249, 0.8738], ["O", 0.5688, 0.1171, 0.8365], ["O", 0.4969, 0.0194, 0.776], ["O", 0.6506, 0.8203, 0.9574], ["O", 0.5189, 0.5073, 0.6668], ["Tm", 0.15, 0.1614, 0.8124], ["Tm", 0.8282, 0.8258, 0.9317], ["O", 0.3242, 0.665, 0.9606], ["Tm", 0.8619, 0.8647, 0.8124], ["O", 0.699, 0.0306, 0.7255], ["O", 0.7759, 0.492, 0.8991], ["O", 0.8143, 0.1597, 0.776], ["Tm", 0.5164, 0.6836, 0.8656], ["Tm", 0.2151, 0.2794, 0.7463], ["Tm", 0.9594, 0.2956, 0.8141], ["O", 0.6771, 0.3721, 0.6673], ["O", 0.0352, 0.9852, 0.8424], ["O", 0.9531, 0.7831, 0.9001], ["Tm", 0.1532, 0.1607, 0.9384], ["Tm", 0.3156, 0.8652, 0.7537], ["O", 0.8293, 0.1513, 0.6658], ["O", 0.2551, 0.6748, 0.7766], ["O", 0.1766, 0.3535, 0.6666], ["O", 0.197, 0.5779, 0.8378], ["Tm", 0.708, 0.7061, 0.6874], ["O", 0.997, 0.4823, 0.6675], ["O", 0.3169, 0.1533, 0.9598], ["O", 0.6424, 0.3488, 0.7796], ["O", 0.8106, 0.9752, 0.9044], ["O", 0.3164, 0.2104, 0.7809], ["O", 0.1264, 0.7874, 0.9581], ["O", 0.0025, 0.1606, 0.7274], ["O", 0.9006, 0.3538, 0.8529], ["Tm", 0.4676, 0.1482, 0.9306], ["O", 0.48, 0.3113, 0.9016], ["O", 0.3822, 0.3638, 0.7154], ["O", 0.1808, 0.8884, 0.7847], ["O", 0.3431, 0.2073, 0.8368], ["O", 0.3734, 0.1887, 0.6678], ["Tm", 0.3449, 0.525, 0.692], ["O", 0.7081, 0.7464, 0.8434], ["Tm", 0.6423, 0.9941, 0.8088], ["Tm", 0.3158, 0.549, 0.8042], ["Tm", 0.6265, 0.4712, 0.9319], ["O", 0.2225, 0.9875, 0.7249], ["O", 0.0304, 0.6736, 0.7316], ["Tm", 0.966, 0.6098, 0.9277], ["O", 0.1404, 0.3272, 0.9621], ["O", 0.6373, 0.6511, 0.9044], ["O", 0.4818, 0.4914, 0.9602], ["O", 0.8718, 0.3688, 0.7255], ["O", 0.4833, 0.8162, 0.9037], ["O", 0.1205, 0.2845, 0.8478], ["O", 0.864, 0.6822, 0.6657], ["Ta", 0.9775, 0.3215, 0.9422], ["Tm", 0.9868, 0.2999, 0.6914], ["O", 0.6753, 0.5169, 0.716], ["Tm", 0.1399, 0.9202, 0.8757], ["Tm", 0.8795, 0.5356, 0.6953], ["O", 0.3232, 0.9713, 0.9027], ["O", 0.9317, 0.4002, 0.911]]}, "structure_after_r2scan": {"lattice_angstrom": [[9.567, 5.524, 0.0], [-9.567, 5.524, 0.0], [0.0, 0.0, 44.879]], "sites_fractional": [["Ga", 0.007, 0.5017, 0.6268], ["Ga", 0.1754, 0.8427, 0.6251], ["Ga", 0.0047, 0.0053, 0.6179], ["Ga", 0.1729, 0.342, 0.6262], ["Ga", 0.3445, 0.678, 0.6263], ["Ga", 0.3441, 0.1747, 0.6258], ["Ga", 0.5074, 0.5057, 0.6249], ["Ga", 0.6736, 0.8396, 0.6216], ["Ga", 0.5059, 0.0102, 0.6231], ["Ga", 0.6759, 0.3417, 0.6264], ["Ga", 0.8436, 0.6704, 0.6248], ["Ga", 0.8371, 0.17, 0.626], ["N", 0.1728, 0.6731, 0.6125], ["N", 0.3381, 0.0084, 0.6097], ["N", 0.1749, 0.1731, 0.6121], ["N", 0.341, 0.5074, 0.6112], ["N", 0.5075, 0.8432, 0.6096], ["N", 0.5076, 0.3395, 0.611], ["N", 0.675, 0.6702, 0.6105], ["N", 0.8405, 0.0069, 0.6088], ["N", 0.674, 0.1762, 0.6108], ["N", 0.8425, 0.5047, 0.6109], ["N", 0.0073, 0.839, 0.6103], ["N", 0.0056, 0.3366, 0.6108], ["Ga", 0.1672, 0.6667, 0.5684], ["Ga", 0.3339, 0.0011, 0.567], ["Ga", 0.17, 0.1699, 0.5672], ["Ga", 0.3345, 0.5014, 0.5679], ["Ga", 0.4998, 0.8342, 0.5669], ["Ga", 0.5017, 0.3343, 0.5677], ["Ga", 0.6674, 0.6661, 0.5672], ["Ga", 0.833, 0.0015, 0.5659], ["Ga", 0.6679, 0.1686, 0.5676], ["Ga", 0.8345, 0.4997, 0.5678], ["Ga", 0.0006, 0.8322, 0.5665], ["Ga", 0.0004, 0.3339, 0.5679], ["N", 0.0, 0.5, 0.5531], ["N", 0.1667, 0.8333, 0.5531], ["N", 0.0, 0.0, 0.5531], ["N", 0.1667, 0.3333, 0.5531], ["N", 0.3333, 0.6667, 0.5531], ["N", 0.3333, 0.1667, 0.5531], ["N", 0.5, 0.5, 0.5531], ["N", 0.6667, 0.8333, 0.5531], ["N", 0.5, 0.0, 0.5531], ["N", 0.6667, 0.3333, 0.5531], ["N", 0.8333, 0.6667, 0.5531], ["N", 0.8333, 0.1667, 0.5531], ["Ga", 0.0, 0.5, 0.5094], ["Ga", 0.1667, 0.8333, 0.5094], ["Ga", 0.0, 0.0, 0.5094], ["Ga", 0.1667, 0.3333, 0.5094], ["Ga", 0.3333, 0.6667, 0.5094], ["Ga", 0.3333, 0.1667, 0.5094], ["Ga", 0.5, 0.5, 0.5094], ["Ga", 0.6667, 0.8333, 0.5094], ["Ga", 0.5, 0.0, 0.5094], ["Ga", 0.6667, 0.3333, 0.5094], ["Ga", 0.8333, 0.6667, 0.5094], ["Ga", 0.8333, 0.1667, 0.5094], ["N", 0.1667, 0.6667, 0.4952], ["N", 0.3333, 1.0, 0.4952], ["N", 0.1667, 0.1667, 0.4952], ["N", 0.3333, 0.5, 0.4952], ["N", 0.5, 0.8333, 0.4952], ["N", 0.5, 0.3333, 0.4952], ["N", 0.6667, 0.6667, 0.4952], ["N", 0.8333, 1.0, 0.4952], ["N", 0.6667, 0.1667, 0.4952], ["N", 0.8333, 0.5, 0.4952], ["N", 0.0, 0.8333, 0.4952], ["N", 1.0, 0.3333, 0.4952], ["Ga", 0.1667, 0.6667, 0.4516], ["Ga", 0.3333, 1.0, 0.4516], ["Ga", 0.1667, 0.1667, 0.4516], ["Ga", 0.3333, 0.5, 0.4516], ["Ga", 0.5, 0.8333, 0.4516], ["Ga", 0.5, 0.3333, 0.4516], ["Ga", 0.6667, 0.6667, 0.4516], ["Ga", 0.8333, 1.0, 0.4516], ["Ga", 0.6667, 0.1667, 0.4516], ["Ga", 0.8333, 0.5, 0.4516], ["Ga", 0.0, 0.8333, 0.4516], ["Ga", 1.0, 0.3333, 0.4516], ["N", 0.0, 0.5, 0.4373], ["N", 0.1667, 0.8333, 0.4373], ["N", 0.0, 0.0, 0.4373], ["N", 0.1667, 0.3333, 0.4373], ["N", 0.3333, 0.6667, 0.4373], ["N", 0.3333, 0.1667, 0.4373], ["N", 0.5, 0.5, 0.4373], ["N", 0.6667, 0.8333, 0.4373], ["N", 0.5, 0.0, 0.4373], ["N", 0.6667, 0.3333, 0.4373], ["N", 0.8333, 0.6667, 0.4373], ["N", 0.8333, 0.1667, 0.4373], ["Ga", 0.0, 0.5, 0.3937], ["Ga", 0.1667, 0.8333, 0.3937], ["Ga", 0.0, 0.0, 0.3937], ["Ga", 0.1667, 0.3333, 0.3937], ["Ga", 0.3333, 0.6667, 0.3937], ["Ga", 0.3333, 0.1667, 0.3937], ["Ga", 0.5, 0.5, 0.3937], ["Ga", 0.6667, 0.8333, 0.3937], ["Ga", 0.5, 0.0, 0.3937], ["Ga", 0.6667, 0.3333, 0.3937], ["Ga", 0.8333, 0.6667, 0.3937], ["Ga", 0.8333, 0.1667, 0.3937], ["N", 0.1667, 0.6667, 0.3794], ["N", 0.3333, 1.0, 0.3794], ["N", 0.1667, 0.1667, 0.3794], ["N", 0.3333, 0.5, 0.3794], ["N", 0.5, 0.8333, 0.3794], ["N", 0.5, 0.3333, 0.3794], ["N", 0.6667, 0.6667, 0.3794], ["N", 0.8333, 1.0, 0.3794], ["N", 0.6667, 0.1667, 0.3794], ["N", 0.8333, 0.5, 0.3794], ["N", 0.0, 0.8333, 0.3794], ["N", 1.0, 0.3333, 0.3794], ["H", 0.3333, 1.0, 0.3567], ["H", 0.1667, 0.1667, 0.3567], ["H", 0.3333, 0.5, 0.3567], ["H", 0.5, 0.8333, 0.3567], ["H", 0.6667, 0.6667, 0.3567], ["H", 0.6667, 0.1667, 0.3567], ["H", 0.8333, 0.5, 0.3567], ["H", 0.0, 0.8333, 0.3567], ["H", 1.0, 0.3333, 0.3567], ["Ga", 0.9962, 0.4969, 0.0038], ["Ga", 0.1546, 0.8234, 0.9983], ["Ga", 0.9926, 0.9929, 0.0005], ["Ga", 0.1615, 0.3309, 0.0034], ["Ga", 0.3258, 0.6616, 0.0013], ["Ga", 0.3283, 0.1607, 0.0008], ["Ga", 0.492, 0.4928, 0.001], ["Ga", 0.6576, 0.8249, 0.9991], ["Ga", 0.4908, 0.9916, 0.9992], ["Ga", 0.6583, 0.3258, 0.9987], ["Ga", 0.8256, 0.6582, 0.9989], ["Ga", 0.8238, 0.1588, 0.0026], ["N", 0.1618, 0.6637, 0.0157], ["N", 0.3241, 0.9906, 0.0137], ["N", 0.1603, 0.1611, 0.0146], ["N", 0.328, 0.4965, 0.0156], ["N", 0.4953, 0.8291, 0.0144], ["N", 0.4943, 0.3275, 0.0148], ["N", 0.6614, 0.6614, 0.014], ["N", 0.8252, 0.9926, 0.0141], ["N", 0.6575, 0.1596, 0.0141], ["N", 0.8252, 0.493, 0.0142], ["N", 0.9912, 0.8259, 0.014], ["N", 0.9911, 0.3256, 0.016], ["Ga", 0.167, 0.6676, 0.0584], ["Ga", 0.3321, 0.9982, 0.0572], ["Ga", 0.1662, 0.1655, 0.058], ["Ga", 0.3335, 0.5004, 0.0585], ["Ga", 0.5001, 0.8334, 0.0576], ["Ga", 0.4996, 0.3327, 0.0578], ["Ga", 0.6666, 0.6665, 0.0574], ["Ga", 0.8322, 0.9984, 0.0578], ["Ga", 0.6647, 0.166, 0.0576], ["Ga", 0.8313, 0.4993, 0.0577], ["Ga", 0.9992, 0.8319, 0.0574], ["Ga", 0.9989, 0.3324, 0.059], ["N", 0.0, 0.5, 0.0721], ["N", 0.1667, 0.8333, 0.0721], ["N", 0.0, 0.0, 0.0721], ["N", 0.1667, 0.3333, 0.0721], ["N", 0.3333, 0.6667, 0.0721], ["N", 0.3333, 0.1667, 0.0721], ["N", 0.5, 0.5, 0.0721], ["N", 0.6667, 0.8333, 0.0721], ["N", 0.5, 0.0, 0.0721], ["N", 0.6667, 0.3333, 0.0721], ["N", 0.8333, 0.6667, 0.0721], ["N", 0.8333, 0.1667, 0.0721], ["Ga", 0.0, 0.5, 0.1157], ["Ga", 0.1667, 0.8333, 0.1157], ["Ga", 0.0, 0.0, 0.1157], ["Ga", 0.1667, 0.3333, 0.1157], ["Ga", 0.3333, 0.6667, 0.1157], ["Ga", 0.3333, 0.1667, 0.1157], ["Ga", 0.5, 0.5, 0.1157], ["Ga", 0.6667, 0.8333, 0.1157], ["Ga", 0.5, 0.0, 0.1157], ["Ga", 0.6667, 0.3333, 0.1157], ["Ga", 0.8333, 0.6667, 0.1157], ["Ga", 0.8333, 0.1667, 0.1157], ["N", 0.1667, 0.6667, 0.13], ["N", 0.3333, 1.0, 0.13], ["N", 0.1667, 0.1667, 0.13], ["N", 0.3333, 0.5, 0.13], ["N", 0.5, 0.8333, 0.13], ["N", 0.5, 0.3333, 0.13], ["N", 0.6667, 0.6667, 0.13], ["N", 0.8333, 1.0, 0.13], ["N", 0.6667, 0.1667, 0.13], ["N", 0.8333, 0.5, 0.13], ["N", 0.0, 0.8333, 0.13], ["N", 1.0, 0.3333, 0.13], ["Ga", 0.1667, 0.6667, 0.1736], ["Ga", 0.3333, 1.0, 0.1736], ["Ga", 0.1667, 0.1667, 0.1736], ["Ga", 0.3333, 0.5, 0.1736], ["Ga", 0.5, 0.8333, 0.1736], ["Ga", 0.5, 0.3333, 0.1736], ["Ga", 0.6667, 0.6667, 0.1736], ["Ga", 0.8333, 1.0, 0.1736], ["Ga", 0.6667, 0.1667, 0.1736], ["Ga", 0.8333, 0.5, 0.1736], ["Ga", 0.0, 0.8333, 0.1736], ["Ga", 1.0, 0.3333, 0.1736], ["N", 0.0, 0.5, 0.1879], ["N", 0.1667, 0.8333, 0.1879], ["N", 0.0, 0.0, 0.1879], ["N", 0.1667, 0.3333, 0.1879], ["N", 0.3333, 0.6667, 0.1879], ["N", 0.3333, 0.1667, 0.1879], ["N", 0.5, 0.5, 0.1879], ["N", 0.6667, 0.8333, 0.1879], ["N", 0.5, 0.0, 0.1879], ["N", 0.6667, 0.3333, 0.1879], ["N", 0.8333, 0.6667, 0.1879], ["N", 0.8333, 0.1667, 0.1879], ["Ga", 0.0, 0.5, 0.2315], ["Ga", 0.1667, 0.8333, 0.2315], ["Ga", 0.0, 0.0, 0.2315], ["Ga", 0.1667, 0.3333, 0.2315], ["Ga", 0.3333, 0.6667, 0.2315], ["Ga", 0.3333, 0.1667, 0.2315], ["Ga", 0.5, 0.5, 0.2315], ["Ga", 0.6667, 0.8333, 0.2315], ["Ga", 0.5, 0.0, 0.2315], ["Ga", 0.6667, 0.3333, 0.2315], ["Ga", 0.8333, 0.6667, 0.2315], ["Ga", 0.8333, 0.1667, 0.2315], ["N", 0.1667, 0.6667, 0.2457], ["N", 0.3333, 1.0, 0.2457], ["N", 0.1667, 0.1667, 0.2457], ["N", 0.3333, 0.5, 0.2457], ["N", 0.5, 0.8333, 0.2457], ["N", 0.5, 0.3333, 0.2457], ["N", 0.6667, 0.6667, 0.2457], ["N", 0.8333, 1.0, 0.2457], ["N", 0.6667, 0.1667, 0.2457], ["N", 0.8333, 0.5, 0.2457], ["N", 0.0, 0.8333, 0.2457], ["N", 1.0, 0.3333, 0.2457], ["H", 0.3333, 1.0, 0.2685], ["H", 0.1667, 0.1667, 0.2685], ["H", 0.3333, 0.5, 0.2685], ["H", 0.5, 0.8333, 0.2685], ["H", 0.6667, 0.6667, 0.2685], ["H", 0.6667, 0.1667, 0.2685], ["H", 0.8333, 0.5, 0.2685], ["H", 0.0, 0.8333, 0.2685], ["H", 1.0, 0.3333, 0.2685], ["O", 0.1457, 0.6623, 0.9003], ["O", 0.6146, 0.1198, 0.8995], ["Tm", 0.8144, 0.5215, 0.8005], ["Ta", 0.8437, 0.0242, 0.7483], ["O", 0.4257, 0.4907, 0.8388], ["O", 0.2742, 0.9015, 0.8418], ["Tm", 0.0255, 0.8547, 0.7484], ["Tm", 0.6746, 0.2102, 0.7486], ["Tm", 0.1135, 0.4676, 0.8785], ["Tm", 0.3801, 0.0643, 0.8083], ["Tm", 0.4535, 0.6275, 0.9329], ["O", 0.0533, 0.2615, 0.9096], ["Tm", 0.7075, 0.3032, 0.8698], ["O", 0.5445, 0.7034, 0.7147], ["O", 0.6781, 0.4465, 0.8387], ["O", 0.159, 0.1088, 0.8932], ["O", 0.8201, 0.1619, 0.9594], ["O", 0.387, 0.8893, 0.7101], ["O", 0.4827, 0.983, 0.9576], ["O", 0.9999, 0.4815, 0.9631], ["O", 0.9491, 0.6996, 0.8326], ["Tm", 0.6575, 0.9908, 0.9293], ["O", 0.8492, 0.0676, 0.8295], ["O", 0.4949, 0.8215, 0.8362], ["Ta", 0.3384, 0.0135, 0.6899], ["Tm", 0.0693, 0.5126, 0.7506], ["Tm", 0.1413, 0.7119, 0.8168], ["O", 0.9853, 0.9901, 0.9594], ["O", 0.0004, 0.0192, 0.7761], ["O", 0.4738, 0.5267, 0.7783], ["O", 0.7099, 0.8702, 0.7782], ["O", 0.9799, 0.487, 0.7937], ["O", 0.6345, 0.3107, 0.9582], ["Tm", 0.6432, 0.6724, 0.7537], ["Tm", 0.2923, 0.8017, 0.9325], ["Tm", 0.4942, 0.3822, 0.8069], ["O", 0.3844, 0.7014, 0.6656], ["O", 0.8378, 0.8566, 0.7269], ["O", 0.8121, 0.6405, 0.9573], ["Tm", 0.5654, 0.898, 0.6886], ["Tm", 0.4579, 0.9491, 0.8691], ["Ta", 0.5329, 0.3564, 0.6946], ["O", 0.1951, 0.895, 0.6647], ["O", 0.1552, 0.3458, 0.7872], ["O", 0.3293, 0.5076, 0.8947], ["O", 0.1841, 0.4425, 0.725], ["O", 0.5188, 0.1971, 0.7147], ["O", 0.6955, 0.8512, 0.6614], ["Tm", 0.7895, 0.6377, 0.8678], ["Tm", 0.9627, 0.0972, 0.872], ["O", 0.4943, 0.0201, 0.6636], ["O", 0.8342, 0.6999, 0.7766], ["Tm", 0.3251, 0.322, 0.8738], ["O", 0.5713, 0.1131, 0.8362], ["O", 0.5017, 0.0172, 0.7756], ["O", 0.651, 0.8187, 0.9574], ["O", 0.5228, 0.5094, 0.6667], ["Tm", 0.1517, 0.1598, 0.8121], ["Tm", 0.8295, 0.8239, 0.9316], ["O", 0.3241, 0.6637, 0.9608], ["Tm", 0.8662, 0.8574, 0.8123], ["O", 0.7042, 0.0316, 0.7254], ["O", 0.7738, 0.4865, 0.8991], ["O", 0.818, 0.1578, 0.7757], ["Tm", 0.5166, 0.6815, 0.8656], ["Tm", 0.2178, 0.2758, 0.7461], ["Tm", 0.9626, 0.2943, 0.8141], ["O", 0.682, 0.3753, 0.6672], ["O", 0.0374, 0.9852, 0.8422], ["O", 0.9519, 0.7778, 0.9001], ["Tm", 0.153, 0.1596, 0.9384], ["Tm", 0.3183, 0.8617, 0.7534], ["O", 0.8314, 0.1493, 0.6655], ["O", 0.2565, 0.6728, 0.7769], ["O", 0.1795, 0.3548, 0.6665], ["O", 0.1981, 0.5761, 0.838], ["Tm", 0.7157, 0.7113, 0.6874], ["O", 0.9984, 0.4803, 0.6674], ["O", 0.3161, 0.1511, 0.9601], ["O", 0.6433, 0.3426, 0.7797], ["O", 0.8119, 0.9741, 0.9048], ["O", 0.3191, 0.2085, 0.7806], ["O", 0.1255, 0.7846, 0.9583], ["O", 0.0051, 0.1571, 0.7267], ["O", 0.9028, 0.3509, 0.8531], ["Tm", 0.4658, 0.1454, 0.9304], ["O", 0.476, 0.309, 0.9023], ["O", 0.3875, 0.3667, 0.7154], ["O", 0.184, 0.8868, 0.7841], ["O", 0.3459, 0.2062, 0.8367], ["O", 0.377, 0.1923, 0.6675], ["Tm", 0.3496, 0.5271, 0.6922], ["O", 0.7092, 0.746, 0.8434], ["Tm", 0.6448, 0.9896, 0.8087], ["Tm", 0.3194, 0.549, 0.8045], ["Tm", 0.6255, 0.469, 0.9319], ["O", 0.2232, 0.9908, 0.7239], ["O", 0.0384, 0.6737, 0.7317], ["Tm", 0.9643, 0.6053, 0.9275], ["O", 0.1389, 0.325, 0.9624], ["O", 0.6382, 0.6501, 0.9046], ["O", 0.4808, 0.4901, 0.9605], ["O", 0.8749, 0.3681, 0.7253], ["O", 0.4831, 0.8141, 0.9038], ["O", 0.122, 0.2837, 0.8476], ["O", 0.8684, 0.6822, 0.6654], ["Ta", 0.9763, 0.3187, 0.9421], ["Tm", 0.9888, 0.2971, 0.6917], ["O", 0.6801, 0.521, 0.7158], ["Tm", 0.138, 0.9171, 0.8756], ["Tm", 0.8841, 0.5366, 0.6958], ["O", 0.3222, 0.9695, 0.9025], ["O", 0.9317, 0.3983, 0.911]]}, "definitions": "The barrier for holes is the channel's valence edge less the insulator's, and that for electrons is the insulator's conduction edge less the channel's. By our own rule, the glass's valence edge passes over one filled level for every 20 anions, which in oxides usually puts it 0.2 to 0.7 eV under the highest, and with nitrogen can put it further. Its conduction edge passes over up to as many empty levels that are spread over fewer than ten atoms.", "run_times": ["r²SCAN and HSE06 on the channel's crystal in our DFT code (4 atoms): 11 s on 16 vCPUs (Intel Xeon).", "melt, quench and vibrations of the glass with PET-MAD, 6 runs (99 atoms): 2,076 to 2,192 s each on 4 vCPUs (AMD EPYC).", "r²SCAN relaxation of the glass in our DFT code, 6 runs (99 atoms): 139 to 626 s each on 16 vCPUs (Intel Xeon).", "levels of the glass in our DFT code, once with HSE06 and twice with dielectric-dependent PBE0, 6 runs (99 atoms): 319 to 425 s each on 16 vCPUs (Intel Xeon).", "melt and quench of the insulator on the channel with PET-MAD, 10 runs (281 atoms): 775 to 2,144 s each on 16 vCPUs (AMD EPYC, Intel Xeon).", "r²SCAN relaxation of the stack in our DFT code, 10 runs (371 atoms): 350 to 1,173 s each on 16 vCPUs (AMD EPYC, Intel Xeon)."]}